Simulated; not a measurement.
{"formula": "LuNiGe2", "space_group": "Cmcm", "property": "electric field gradients and quadrupole couplings", "method": {"name": "r²SCAN", "program": "our DFT code", "known_error": "In our tests on 74 crystals, 83 quadrupole couplings of various elements lay typically 10% from the measured ones, and within 25% four times in five, though small ones can be far off."}, "notes": ["The gradients are for atoms at rest. Vzz is the tensor's principal value of largest size. A coupling is the size of eQVzz/h, for the isotope's tabulated quadrupole moment Q (Stone, IAEA, INDC(NDS)-0833, 2021). A site's number counts its element's sites in the structure's order.", "Spin–orbit coupling is left out, which can move the gradients at and beside Lu. In our tests it moved some heavy elements' by next to nothing, and Bi's in Bi₂Se₃ by over half.", "The gradient at Ni is less sure than the known error says. In our repeats of gradients over 0.3 × 10²¹ V/m² that passed our other checks, our DFT code's and VASP's sizes differed by over a quarter at 17 of 48 sites of Ni and 12 of 44 of Ir, against 4% of all others.", "The remaining notes are on the crystal's structure and ground state.", "A real form can lie above another if it is made at high pressure or temperature. DFT can also misrank two forms, as r²SCAN puts rutile above anatase, and hcp Co above bcc."], "caution": "Some of these results are doubtful; see the notes after them.", "structure": {"cell": {"a": 3.949, "b": 16.888, "c": 4.057}, "sites": [["Lu", "4c", 0, 0.107, 0.25], ["Ni", "4c", 0, 0.3252, 0.25], ["Ge", "4c", 0, 0.459, 0.25], ["Ge", "4c", 0, 0.7482, 0.25]], "relaxed_in": "r²SCAN", "starting_structure": "a calculated one from the Materials Project"}, "values": {"sites": {"Lu": {"Vzz_1e21_V_per_m2": 9.39, "asymmetry": 0.15, "isotope": "175Lu", "quadrupole_coupling_size_MHz": 792, "highest_NQR_line_MHz": 169}, "Ni": {"Vzz_1e21_V_per_m2": -1.45, "asymmetry": 0.63, "isotope": "61Ni", "quadrupole_coupling_size_MHz": 5.67, "highest_NQR_line_MHz": 3.02}, "Ge1": {"Vzz_1e21_V_per_m2": 7.76, "asymmetry": 0.51, "Vzz_axis": "along c", "isotope": "73Ge", "quadrupole_coupling_size_MHz": 36.8, "highest_NQR_line_MHz": 6.0}, "Ge2": {"Vzz_1e21_V_per_m2": -9.47, "asymmetry": 0.14, "Vzz_axis": "along b", "isotope": "73Ge", "quadrupole_coupling_size_MHz": 44.9, "highest_NQR_line_MHz": 7.47}}}, "ground_state": {"method": "r²SCAN", "program": "our DFT code", "energy_above_hull_meV_per_atom": 27, "magnetic_order": "none"}, "notes_on_the_results": {"notes": ["By Löwdin's projections, Ge1's p orbital along the axis of Vzz holds 0.88 electrons, and the two across it 1.07 each on average; Ge2's p orbital along the axis of Vzz holds 1.16 electrons, and the two across it 0.92 each on average. These counts move charge from anions to cations, so they compare only between sites with like neighbours, and to about 0.03 electron. In our tests such counts followed large changes of a gradient, but not always those of about 10%.", "At Lu and Ni, a coarser mesh of k-points may change the gradient by up to a quarter, or by 0.04 × 10²¹ V/m² where it is small.", "The remaining notes are on the crystal's structure and ground state.", "The crystal lies 27 meV per atom above another structure of this formula, a measured one (COD 4310640) in space group Immm."]}, "run_times": {"this_property": ["Our DFT code, r²SCAN single point with electric field gradients, 2 runs (8 atoms): 22 s (1,440 k-points) and 39 s (2,940 k-points) on 16 vCPUs (AMD EPYC).", "Our DFT code, r²SCAN single point (8 atoms, 630 k-points): 54 s on 4 vCPUs (AMD EPYC).", "Together these used 20 vCPU-minutes."]}}